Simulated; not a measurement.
{"formula": "ScMoO4Cl", "space_group": "C2/m", "property": "refractive index and optical absorption", "method": {"name": "r²SCAN by independent particles, moved to HSE06's gap, without excitons, local fields, phonons or spin–orbit coupling", "program": "dft", "known_error": "In our tests on 54 crystals with direct gaps over 1.2 eV, it missed the refractive index measured below the gap by 3% on average, while Abbe numbers were about a quarter too high, and absorption near the edge was often only half the measured."}, "notes": ["The onsets share the error of HSE06's gap. In our tests on 35 oxides of early transition metals to which it gave over 4 eV, HSE06's gap was always wider than the measured one, mostly an edge of absorption, by 1.0 eV on average.", "Coordinates of k are in the reciprocal axes of the conventional cell.", "The remaining notes are on the crystal's structure and ground state.", "In a wide-gap oxide of Ti, V, Nb, Ta, Mo or W, the gap in r²SCAN is typically 0 to 15% below the measured edge of absorption, by our tests."], "structure": {"cell": {"a": 9.37, "b": 6.986, "c": 9.348, "beta": 120.01}, "sites": [["Sc", "4i", 0.1805, 0, 0.2179], ["Mo", "4i", 0.3696, 0, 0.6764], ["O", "4i", 0.2276, 0, 0.462], ["O", "4i", 0.4286, 0, 0.2938], ["O", "8j", 0.1627, 0.2949, 0.2343], ["Cl", "4i", 0.1314, 0, 0.9268]], "relaxed_in": "r²SCAN", "starting_structure": "a calculated one from the Alexandria database"}, "values": {"refractive_index_at_long_wavelengths": 1.89, "electronic_permittivity": 3.56, "refractive_index_at_589_nm": 1.94, "refractive_index_at_589_nm_by_polarisation": {"at 12° from a": 1.93, "along b": 1.94, "at 42° from c": 1.95}, "birefringence_at_long_wavelengths": 0.018, "birefringence_at_589_nm": 0.02, "abbe_number": 25, "onset_of_direct_absorption_at_1_per_μm_eV": 4.58, "onset_above_band_gap_eV": 0.07, "onset_of_direct_absorption_at_10_per_μm_eV": 4.91, "direct_absorption_at_589_nm_per_μm": 0, "efficiency_of_an_ideal_solar_cell_0.5_μm_thick_by_direct_absorption_percent": 0.0}, "ground_state": {"method": "r²SCAN", "program": "dft", "energy_above_hull_meV_per_atom": 0, "magnetic_order": "none"}, "notes_on_the_results": {"notes": ["Every transition is moved up by 0.98 eV, which makes the least direct gap 4.57 eV, as in HSE06. The band gap in HSE06 is 4.51 eV, and without phonons nothing is absorbed between the two.", "The transition across r²SCAN's least direct gap, at a point near k = (0.01, 0, −0.11), is weak: its Kane energy 2|p|²/m is 0.39 eV, as a mean over polarisations. The first transition at that point whose mean Kane energy is 1 eV or more lies 0.90 eV higher.", "Some polarisation reaches 1 per μm at 4.57 eV, and at 4.83 eV all of them do, a spread of 0.26 eV. The first polarisation lies along c and the last perpendicular to the bc plane, 89° apart.", "Up to 12 eV, the mean ε₂, smoothed by 0.1 eV, has peaks of 5.8 at 6.0 eV, 3.5 at 9.5 eV and 3.4 at 10.7 eV."]}, "run_times": {"this_property": ["HSE06 single point with band energies (14 atoms, 24 k-points, bands at 7 k-points): 10 s on 16 vCPUs (AMD EPYC).", "r²SCAN single point with independent-particle optics (14 atoms, 63 k-points, 128 bands, k·p interpolation between the k-points): 84 s on 4 vCPUs (Intel Xeon).", "r²SCAN single point with independent-particle optics (14 atoms, 63 k-points, 1 k-point for the optics, 48 empty bands): 29 s on 4 vCPUs (Intel Xeon).", "Together these used 10 vCPU-minutes."]}}